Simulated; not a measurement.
{"material": "amorphous SiO₂/largely crystalline HfO₂ with an oxide layer of 50% Eu and 50% Nb", "family": "dipole layers between amorphous silica and largely crystalline hafnia", "design": {"dopant": "Eu", "codopant": "Nb", "share": 50}, "added_cations_1e14_per_cm2": {"Eu": 3.63, "Nb": 3.63}, "method": "Learned potentials made this structure. NEP89 quenched the two films, and PET-MAD relaxed them, and then, with every mass set to 25 u, melted the middle of the stack at 5000 K, held it at 3200 K for 4.5 ps, cooled it to 1400 K in 9 ps and then to 100 K, and relaxed it. r²SCAN in VASP at 420 eV (PAW, Γ point, dipole correction) then relaxed it for up to 12 steps, towards 0.12 eV/Å. Atoms tagged 0 stayed where the potentials put them, and those tagged 2 moved as one body. A threshold shift is the vacuum step of a blank, which is the same stack with a layer of HfO₂, less this stack's. The learned potential is poor for open 4f shells, so it melted Y in place of Eu, and only the DFT relaxation tells the two apart. There Eu is trivalent, with its 4f electrons held in the core, so their levels are left out of the gap. Our DFT code has no PAW file of Eu, Gd or Yb with 4f in the core, so VASP calculated these cells. The undoped ones are our DFT code's.", "check_against_measurements": "This method missed its check: for six elements, differences between mean shifts were 0.32 V off, where 0.25 was allowed and predicting no change gives 0.44. That supports a large change's direction, and not its size. The other quantities are unchecked. No measured shift was compared for Eu. No measured shift was compared for Nb.", "limits": "There is no silicon channel, gate metal or fixed charge, and the layer was put at the interface by hand. The potentials have no explicit long-range electrostatics. PET-MAD's energies favour large dipoles more than r²SCAN's do, so it probably exaggerates differences between layers. The slab's free faces can set its gap. The melt's height is fixed by an assumed volume for each oxide, which the added thickness mostly repeats.", "note": "This is one small glass. Its step scatters from glass to glass by 0.6 to 1.2 V, depending on the layer, so only the mean of many is a prediction. A state's shares are of its weight inside VASP's PAW spheres, and another division would give other shares.", "zero_of_the_shifts": "The blank only adds HfO₂ to HfO₂, which should shift nothing, yet its vacuum step lies 0.26 ± 0.05 V from that of the stack with no layer, for an unknown cause. So the zero of these shifts is unsure by about that much, and those from the blank were mostly more negative than the measured ones. This layer's mean shift is negative from the blank and positive from the stack with no layer, so the calculation doesn't show which way it moves a threshold.", "threshold_shift_of_all_cells_V": {"mean": -0.213, "standard_error": 0.067, "cells": 127, "mean_from_the_stack_with_no_layer": 0.052}, "r2SCAN": {"vacuum_step_hafnia_less_silica_eV": -1.876, "slab_gap_eV": 3.067, "highest_filled_state_shares": {"O": 0.88, "Si": 0.0, "Hf": 0.0, "Eu": 0.11, "Nb": 0.0}, "lowest_empty_state_shares": {"O": 0.16, "Si": 0.0, "Hf": 0.11, "Eu": 0.0, "Nb": 0.73}, "threshold_shift_V": 0.283, "largest_force_left_eV_per_angstrom": 0.188, "dopants": {"Eu": {"effective_coordination_number": 5.74, "oxygen_bond_angstrom": 2.342, "share_of_its_oxygens_on_Si": 0.2, "share_of_its_oxygens_on_Hf": 0.6}, "Nb": {"effective_coordination_number": 3.94, "oxygen_bond_angstrom": 1.9, "share_of_its_oxygens_on_Si": 0.22, "share_of_its_oxygens_on_Hf": 0.56}}, "Si_O_Si_bridges": 44, "oxygens_on_one_Si": 8, "O_O_bonds": 0}, "structure_from_the_learned_potentials": {"cell_angstrom": [10.5, 10.5, 30.0], "elements": "O O O Si O O Si O O Si Si Si O O Si Si O Si O Si O Si Si Si O O Si O Si O O O Si Si O O Si O O Si O O Si O O O O O O O O O O Si O Si Si O O Si O O O O O O O O Si O O O O O O O Hf Hf Hf Hf Hf Hf O Hf O Hf O O O O Hf O Hf O O O Hf O O Hf O O O O O O Hf Hf O O O O Hf Hf O O O O O O O O O O Hf O O O O O Hf Hf Hf Hf O Hf O Hf O O O O O Hf O O Eu O O O O O O Eu Eu Nb O O O O Nb O O O Nb Eu O Nb", "tags": "100100001000001110111101111100100010100001000010111100110001100001110101211222212111111212221122221122111111212121212111212221212211222212121221111111111111111111111111", "positions_angstrom": [[10.133, 9.941, 11.281], [1.394, 6.51, 7.647], [8.62, 4.161, 5.389], [0.398, 6.39, 11.29], [8.257, 10.079, 8.929], [5.277, 7.773, 5.861], [3.845, 8.242, 6.429], [9.301, 0.424, 6.828], [5.661, 8.803, 9.869], [4.896, 7.31, 9.14], [1.675, 0.043, 9.015], [8.517, 4.153, 8.517], [9.757, 8.275, 7.561], [2.667, 0.768, 7.978], [7.151, 9.497, 10.082], [7.084, 1.99, 11.102], [5.901, 2.29, 12.186], [6.628, 7.547, 6.715], [4.28, 6.456, 10.327], [0.999, 0.086, 11.898], [4.191, 1.925, 10.206], [7.405, 8.791, 14.186], [4.367, 3.67, 6.432], [4.499, 9.389, 13.232], [8.029, 8.41, 10.921], [10.139, 4.931, 11.657], [8.562, 4.492, 11.385], [10.122, 7.42, 12.243], [2.022, 5.938, 6.264], [6.277, 7.185, 8.282], [6.089, 9.374, 13.43], [3.202, 4.806, 6.298], [3.911, 0.792, 6.967], [8.727, 9.536, 7.479], [6.571, 2.623, 9.678], [3.847, 7.892, 8.033], [9.261, 8.747, 11.922], [3.892, 2.138, 6.009], [4.679, 3.568, 8.021], [0.535, 7.675, 8.367], [0.061, 2.708, 6.558], [8.42, 2.84, 11.559], [7.195, 4.681, 6.06], [7.486, 8.92, 6.647], [1.434, 8.998, 8.611], [0.747, 5.16, 5.547], [8.681, 9.237, 13.326], [3.81, 9.864, 6.186], [0.147, 6.94, 9.776], [7.068, 0.381, 10.969], [1.658, 9.661, 13.025], [0.791, 1.513, 12.691], [7.202, 4.192, 7.598], [10.064, 4.243, 6.209], [3.335, 2.842, 12.468], [3.582, 6.612, 11.849], [5.148, 2.332, 8.95], [7.341, 6.294, 5.998], [0.371, 0.977, 8.814], [4.38, 1.81, 11.817], [2.008, 0.18, 10.584], [2.702, 7.331, 5.675], [9.688, 4.899, 7.66], [8.979, 2.593, 8.634], [5.714, 4.137, 5.582], [1.99, 6.353, 11.606], [4.186, 5.51, 12.861], [8.281, 4.93, 9.87], [9.943, 1.676, 7.682], [3.979, 8.084, 12.431], [5.21, 1.019, 7.963], [4.124, 0.326, 12.5], [9.982, 0.903, 24.611], [1.174, 9.883, 19.051], [10.012, 4.509, 21.002], [1.233, 3.296, 22.595], [2.986, 4.714, 23.076], [1.233, 2.051, 24.182], [8.239, 7.296, 24.186], [8.391, 4.155, 16.747], [6.485, 4.715, 23.075], [8.44, 3.256, 20.532], [3.014, 4.539, 20.956], [6.422, 0.195, 19.098], [2.687, 7.293, 20.058], [2.863, 0.661, 19.197], [3.203, 1.465, 17.419], [8.244, 8.545, 22.603], [10.322, 3.909, 16.472], [1.235, 5.824, 22.795], [9.986, 9.96, 23.089], [1.236, 8.546, 22.602], [1.196, 3.407, 20.394], [4.436, 9.581, 18.775], [9.989, 8.592, 24.565], [2.984, 8.594, 24.559], [8.234, 2.049, 24.181], [2.982, 3.346, 24.551], [5.032, 6.833, 19.198], [6.794, 5.363, 14.1], [9.983, 3.345, 24.556], [4.734, 0.576, 22.792], [7.414, 6.83, 20.209], [1.037, 1.892, 18.754], [6.334, 9.459, 20.814], [3.067, 7.824, 17.108], [4.487, 8.312, 20.42], [6.537, 5.488, 18.943], [4.736, 5.828, 22.788], [3.912, 9.561, 14.795], [6.482, 3.345, 24.546], [4.891, 4.211, 18.688], [2.982, 9.962, 23.085], [9.912, 0.582, 19.295], [2.989, 6.151, 24.604], [6.47, 4.203, 20.851], [8.236, 0.572, 22.796], [3.095, 4.21, 16.58], [1.515, 4.447, 18.718], [9.936, 9.8, 21.004], [2.984, 0.906, 24.607], [7.037, 5.586, 17.037], [1.232, 0.574, 22.798], [4.732, 3.302, 22.592], [6.484, 9.963, 23.084], [8.386, 4.412, 14.714], [6.486, 6.152, 24.603], [7.867, 1.478, 19.648], [8.24, 3.296, 22.594], [8.237, 5.825, 22.792], [1.525, 3.03, 17.06], [4.546, 3.275, 20.508], [4.733, 2.051, 24.176], [4.737, 7.298, 24.182], [9.985, 6.15, 24.608], [9.986, 4.711, 23.08], [7.157, 2.601, 16.674], [1.236, 7.297, 24.187], [8.279, 4.265, 18.833], [6.487, 8.594, 24.556], [2.997, 9.732, 20.958], [4.735, 8.55, 22.6], [6.482, 0.905, 24.605], [1.205, 8.49, 20.502], [8.659, 1.55, 14.658], [5.686, 7.916, 16.497], [2.354, 0.746, 14.297], [5.031, 1.528, 19.602], [9.308, 0.827, 17.366], [8.278, 9.448, 19.019], [1.742, 4.272, 14.189], [10.079, 2.033, 20.677], [5.252, 4.446, 14.994], [3.161, 5.835, 18.251], [10.311, 2.99, 14.091], [4.404, 9.006, 16.704], [7.7, 9.521, 15.593], [1.025, 1.831, 15.515], [2.811, 2.067, 20.6], [3.92, 2.25, 14.846], [3.517, 3.971, 14.052], [10.048, 7.394, 20.146], [6.04, 0.344, 17.108], [7.405, 5.162, 12.249], [7.957, 0.816, 16.134], [4.9, 2.782, 16.726], [7.232, 7.217, 14.336], [8.452, 8.292, 20.488]]}, "structure_after_r2SCAN": {"cell_angstrom": [10.5, 10.5, 30.0], "elements": "O O O Si O O Si O O Si Si Si O O Si Si O Si O Si O Si Si Si O O Si O Si O O O Si Si O O Si O O Si O O Si O O O O O O O O O O Si O Si Si O O Si O O O O O O O O Si O O O O O O O Hf Hf Hf Hf Hf Hf O Hf O Hf O O O O Hf O Hf O O O Hf O O Hf O O O O O O Hf Hf O O O O Hf Hf O O O O O O O O O O Hf O O O O O Hf Hf Hf Hf O Hf O Hf O O O O O Hf O O Eu O O O O O O Eu Eu Nb O O O O Nb O O O Nb Eu O Nb", "tags": "100100001000001110111101111100100010100001000010111100110001100001110101211222212111111212221122221122111111212121212111212221212211222212121221111111111111111111111111", "positions_angstrom": [[10.025, 10.055, 11.472], [1.394, 6.51, 7.647], [8.62, 4.161, 5.389], [0.35, 6.426, 11.31], [8.257, 10.079, 8.929], [5.277, 7.773, 5.861], [3.845, 8.242, 6.429], [9.301, 0.424, 6.828], [5.668, 8.814, 9.868], [4.896, 7.31, 9.14], [1.675, 0.043, 9.015], [8.517, 4.153, 8.517], [9.757, 8.275, 7.561], [2.667, 0.768, 7.978], [7.153, 9.522, 10.096], [7.023, 2.021, 11.147], [5.805, 2.295, 12.203], [6.628, 7.547, 6.715], [4.251, 6.474, 10.325], [0.971, 0.139, 11.967], [4.157, 1.911, 10.167], [7.052, 8.822, 14.074], [4.367, 3.67, 6.432], [4.283, 9.5, 13.143], [8.029, 8.438, 10.947], [9.979, 5.035, 11.727], [8.406, 4.614, 11.388], [10.171, 7.516, 12.267], [2.022, 5.938, 6.264], [6.277, 7.185, 8.282], [5.903, 9.457, 13.124], [3.202, 4.806, 6.298], [3.911, 0.792, 6.967], [8.727, 9.536, 7.479], [6.547, 2.652, 9.71], [3.847, 7.892, 8.033], [9.202, 8.782, 12.014], [3.892, 2.138, 6.009], [4.679, 3.568, 8.021], [0.535, 7.675, 8.367], [0.061, 2.708, 6.558], [8.309, 2.957, 11.652], [7.195, 4.681, 6.06], [7.486, 8.92, 6.647], [1.434, 8.998, 8.611], [0.747, 5.16, 5.547], [8.509, 9.062, 13.437], [3.81, 9.864, 6.186], [0.135, 6.95, 9.785], [7.102, 0.423, 10.976], [1.602, 9.68, 13.093], [0.762, 1.551, 12.784], [7.202, 4.192, 7.598], [10.064, 4.243, 6.209], [3.293, 3.082, 12.262], [3.516, 6.676, 11.811], [5.148, 2.332, 8.95], [7.341, 6.294, 5.998], [0.371, 0.977, 8.814], [4.265, 1.887, 11.786], [1.924, 0.165, 10.612], [2.702, 7.331, 5.675], [9.688, 4.899, 7.66], [8.979, 2.593, 8.634], [5.714, 4.137, 5.582], [1.945, 6.282, 11.607], [4.208, 5.652, 12.878], [8.247, 4.961, 9.842], [9.943, 1.676, 7.682], [3.764, 8.188, 12.328], [5.21, 1.019, 7.963], [3.907, 0.464, 12.496], [9.471, 1.003, 24.597], [0.685, 9.994, 19.027], [9.503, 4.602, 21.002], [0.722, 3.396, 22.581], [2.475, 4.813, 23.062], [0.722, 2.151, 24.169], [7.728, 7.395, 24.172], [7.875, 4.31, 16.64], [5.974, 4.814, 23.062], [7.945, 3.365, 20.508], [2.515, 4.638, 20.957], [5.953, 0.304, 19.125], [2.19, 7.46, 20.037], [2.385, 0.732, 19.133], [2.725, 1.256, 17.251], [7.733, 8.645, 22.59], [9.832, 4.161, 16.442], [0.724, 5.924, 22.782], [9.475, 10.059, 23.075], [0.726, 8.645, 22.589], [0.706, 3.519, 20.371], [4.003, 9.691, 18.838], [9.478, 8.692, 24.551], [2.473, 8.694, 24.545], [7.723, 2.148, 24.167], [2.472, 3.446, 24.537], [4.556, 6.875, 19.375], [6.267, 5.449, 13.884], [9.472, 3.444, 24.542], [4.223, 0.675, 22.778], [6.978, 6.906, 20.162], [0.59, 1.996, 18.702], [5.855, 9.585, 20.842], [2.769, 7.982, 17.043], [3.987, 8.424, 20.438], [6.058, 5.566, 18.944], [4.225, 5.928, 22.774], [3.869, 9.577, 14.759], [5.971, 3.445, 24.533], [4.406, 4.314, 18.696], [2.472, 10.062, 23.071], [9.438, 0.694, 19.256], [2.478, 6.251, 24.59], [5.976, 4.306, 20.862], [7.726, 0.672, 22.783], [2.608, 4.221, 16.631], [0.974, 4.583, 18.728], [9.461, 9.945, 20.995], [2.473, 1.005, 24.593], [6.515, 5.664, 17.058], [0.721, 0.673, 22.784], [4.221, 3.401, 22.578], [5.973, 10.062, 23.07], [7.828, 4.509, 14.649], [5.975, 6.251, 24.589], [7.391, 1.581, 19.639], [7.729, 3.396, 22.581], [7.726, 5.924, 22.778], [0.945, 3.215, 17.059], [4.047, 3.389, 20.49], [4.222, 2.151, 24.163], [4.226, 7.398, 24.168], [9.474, 6.249, 24.594], [9.475, 4.811, 23.066], [6.75, 2.668, 16.588], [0.725, 7.396, 24.173], [7.749, 4.293, 18.786], [5.976, 8.693, 24.542], [2.484, 9.873, 20.959], [4.224, 8.65, 22.586], [5.971, 1.005, 24.591], [0.718, 8.638, 20.501], [8.338, 1.597, 14.574], [5.524, 8.032, 16.937], [1.958, 0.623, 14.702], [4.552, 1.684, 19.503], [8.925, 0.854, 17.312], [7.789, 9.573, 18.997], [1.44, 4.41, 14.064], [9.601, 2.162, 20.602], [4.883, 4.434, 15.001], [2.686, 5.977, 18.237], [9.982, 3.119, 13.922], [4.206, 9.133, 16.739], [7.126, 9.64, 15.465], [0.525, 2.025, 15.525], [2.337, 2.191, 20.499], [3.462, 2.276, 14.76], [3.214, 4.002, 13.947], [9.603, 7.511, 20.166], [5.598, 0.441, 17.145], [7.195, 5.312, 12.146], [7.557, 0.912, 16.052], [4.434, 2.799, 16.764], [6.662, 7.281, 14.309], [7.971, 8.402, 20.482]]}, "run_times": ["melt and quench of 2 cells with the learned potential PET-MAD, 64 runs (168 atoms): 2,501 to 6,194 s each on 4 vCPUs (AMD EPYC, Intel Xeon).", "r²SCAN relaxation in VASP, 128 runs (168 atoms): 1,434 to 18,487 s each on 16 vCPUs (AMD EPYC, Intel Xeon).", "HSE06 single point in VASP, 4 runs (168 atoms): 1,682 to 2,807 s each on 16 vCPUs (AMD EPYC, Intel Xeon)."]}